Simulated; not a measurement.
{"formula": "RbHoO2", "space_group": "R-3m", "property": "orbital make-up of the electronic states", "method": {"name": "r²SCAN, with Löwdin's projections of the states", "program": "our DFT code", "known_error": "In our tests on 61 crystals, our DFT code and VASP agreed within 0.05 eV on a centre and 1 point on a share nine times in ten, but another choice of orbitals often changes a share by 10 to 60% of itself, and typically moves a centre by 0.1 eV, or by 0.3 for an early metal's d and 0.7 for a metal's p."}, "notes": ["Our DFT code projects the states on free atoms' orbitals, made orthogonal by Löwdin's method, and our own script averages over energy, so counts and shares are approximate.", "A shell's centre is the mean energy of the middle 80% of its filled states, over all its element's atoms, and its marks are the means around their 10% and 90% points. Its count includes its share of the bonds, so a formally empty shell has one too.", "What a shell has below the lowest energy that is counted, as in the 2s bands of N, O and F, is left out, so its count can be short.", "Energies are from the valence-band top, and states are counted down to −12 eV, or −17 for Rb 4p. A shell may have gaps between its marks, so its centre is a mean and needn't be a level. Weight in a distant band can pull a mark far out, and the centre too.", "The shares of the highest filled and the lowest empty state are means over any states that are degenerate with them. Those within 0.3 eV can differ, since a flatter band nearby can outweigh that state.", "The d shell of Ho is wide enough to take in part of the neighbours' states, so its weight in the filled states can be too high.", "These states are calculated without spin–orbit coupling, which would split Rb 4p.", "The remaining notes are on the crystal's structure and ground state.", "Ho is calculated as trivalent, with its 4f electrons held in the core, so their moment and levels are left out. Its PAW file is pslibrary's, regenerated with an added f projector that was set by agreement with VASP.", "The gap in r²SCAN is usually too narrow, but the 4f levels that are left out, above all Pr's and Tb's, can really lie inside a wide gap, and make the real one narrower still."], "caution": "Some of these results are doubtful; see the notes after them.", "values": {"filled_shells": {"Rb 4p": {"electrons_per_atom": 5.9, "centre_eV": -10.0, "lower_mark_eV": -10.8, "upper_mark_eV": -9.6}, "Ho 5d": {"electrons_per_atom": 1.3, "centre_eV": -1.63, "lower_mark_eV": -2.5, "upper_mark_eV": -0.8}, "O 2p": {"electrons_per_atom": 5.1, "centre_eV": -1.08, "lower_mark_eV": -2.1, "upper_mark_eV": -0.2}}, "shares_within_0.3_eV_of_the_valence_band_top_percent": {"O 2p": 95, "Ho 5d": 1, "the rest": 4}, "shares_within_0.3_eV_of_the_conduction_band_bottom_percent": {"Ho 5d": 47, "O 2p": 5, "the rest": 49}, "shares_of_the_highest_filled_state_percent": {"O 2p": 98, "the rest": 2}, "shares_of_the_lowest_empty_state_percent": {"Ho 5d": 48, "O 2p": 4, "the rest": 49}}, "structure": {"cell": {"a": 3.456, "c": 19.498}, "sites": [["Rb", "3a", 0, 0, 0], ["Ho", "3b", 0, 0, 0.5], ["O", "6c", 0, 0, 0.225]], "relaxed_in": "r²SCAN", "starting_structure": "a measured one from the Crystallography Open Database"}, "ground_state": {"method": "r²SCAN", "program": "our DFT code", "energy_above_hull_meV_per_atom": 0, "magnetic_order_without_4f_moments": "none"}, "notes_on_the_results": {"notes": ["The highest energy at which Rb 4p holds most of the states is −9.36 eV, and the next band begins 6.50 eV above that.", "The rest of the states lies in shells that aren't named, such as most elements' outer s, or in no orbital, as between the atoms. At the conduction-band bottom it is so large that the named shells are a poor description. Most metals' empty p shells aren't projected on, so their neighbours' counts and shares take in part of that weight."]}, "run_times": {"this_property": ["Our DFT code, r²SCAN single point with density of states (4 atoms, 9×9×9 k-mesh, 19×19×19 k-mesh for the density of states): 23 s on 4 vCPUs (AMD EPYC)."]}}